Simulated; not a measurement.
{"material": "amorphous Zn₇₉Ga₁₅W₆ oxide", "family": "amorphous oxide semiconductors", "design": {"base": "Zn", "second": "Ga", "second_percent": 15, "third": "W", "third_percent": 6, "fourth": null, "fourth_percent": 0}, "nominal_atomic_percent": {"Ga": 6.83, "O": 54.44, "W": 2.73, "Zn": 35.99}, "method": "One cell of this glass, which learned potentials quenched from the melt and DFT then relaxed. One cell's values scatter about the glass's. Springs kept the hot anions from pairing. So fast a quench leaves more disorder than a real glass has, and the composition may really crystallise or unmix. VASP then calculated the cells in r²SCAN+rVV10 at one k-point, without spin. A cell counts as relaxed if no force is over 0.15 eV/Å. A learned potential proposes how the ions follow a strain or a field, and directions in which it slides are pinned. That can leave one cell's modulus a fifth too high. The moduli are Voigt's averages, an upper bound. Neighbours are counted within 1.32 times the cation's usual distance to its three nearest anions, and their means are over the cations. The mean bond length averages each kind of bond's median. The formation energy is from the elements' crystals and molecules, whose runs had their own cutoff and k-meshes, with no correction. The electrons' responses are plain r²SCAN's. ε∞ is from our DFT code, by perturbation theory on a 3×3×3 mesh, with the cells as VASP had relaxed them. The ions' part of κ is VASP's, with Born charges from a finite field at one k-point. The spectrum is VASP's, of independent electrons on a 3×3×3 mesh, with the empty bands raised by HSE06's shift. Tauc's line is fitted where α is 30,000 to 200,000 per cm, and no gap is given where it ends well below the cells' lowest transitions. The index is at 633 nm, from our DFT code's ε∞, with that spectrum's dispersion.", "check_against_measurements": {"summary": "Against measurements on dense films and bulk glasses of oxides and oxynitrides, this method's mean error, and its root-mean-square error in a change, were: density 1% low and 5% (45 cases); Young's modulus 18% low and 21% (29 cases); index 1% high and 3% (34 cases); dielectric constant κ 3% low and 37% (76 cases); Tauc gap 13% low and 23% (31 cases, and 1 with no value). Over amorphous materials of all sorts, they were 1% high and 2% for 50 bond lengths, and 1% high and 13% for 53 coordination numbers. No formation energy or thermal conductivity was compared. Those cases had ε∞ from VASP's finite field at one k-point, so the index and κ with our DFT code's ε∞ haven't been compared with measurements.", "properties": {"density": {"bar": "met", "least_change_taken_as_resolved": "12%"}, "Young's modulus": {"bar": "missed, with an error in a change of 21% (23% among films), against a bar of 11% and 64% for predicting no change", "least_change_taken_as_resolved": "26%"}, "refractive index": {"bar": "missed, with an error in a change of 4.1% among films, against a bar of 3.5% and 19% for predicting no change", "least_change_taken_as_resolved": "7%"}, "dielectric constant κ": {"bar": "missed, with an error in a change of 37% (45% among films), against a bar of 15% and 90% for predicting no change", "least_change_taken_as_resolved": "57%"}, "mean bond length": {"bar": "missed, with an error in a change of 2.7% among films, against a bar of 2% and 22% for predicting no change", "least_change_taken_as_resolved": "4%"}, "mean coordination number": {"bar": "missed, with an error in a change of 13% (15% among films), against a bar of 10% and 69% for predicting no change", "least_change_taken_as_resolved": "17%"}}}, "atoms_in_the_cell": {"Ga": 6, "O": 53, "W": 3, "Zn": 35}, "density_g_per_cm3": 5.796, "youngs_modulus_gpa": 98.566, "mean_coordination": 4.295, "mean_bond_length_angstrom": 1.959, "formation_energy_ev_per_atom": -1.707, "static_dielectric_constant": 13.242, "refractive_index": 2.079, "bulk_modulus_gpa": 107.675, "shear_modulus_gpa": 36.575, "electronic_dielectric_constant": 4.113, "hse06_gap_between_levels_at_gamma_ev": 3.055, "failures": [], "structure_from_the_learned_potential": {"cubic_cell_side_angstrom": 10.608, "positions_angstrom": {"Ga": [[3.69, 9.573, 0.833], [0.555, 10.37, 1.787], [0.231, 5.927, 10.5], [2.726, 5.403, 4.381], [2.264, 7.431, 1.925], [8.145, 1.873, 7.01]], "O": [[9.609, 6.459, 3.716], [7.609, 1.827, 2.911], [4.926, 10.503, 10.537], [3.807, 2.569, 6.603], [4.954, 7.644, 9.041], [9.314, 3.341, 6.625], [6.588, 5.29, 6.462], [0.855, 6.203, 1.564], [6.845, 6.65, 3.395], [2.487, 7.502, 7.891], [1.303, 8.814, 2.759], [1.981, 5.586, 9.742], [7.394, 8.256, 7.472], [1.26, 4.442, 7.172], [7.21, 2.406, 10.581], [1.181, 2.372, 8.986], [5.961, 9.638, 4.317], [7.281, 5.81, 9.301], [3.275, 1.179, 3.759], [1.643, 3.872, 4.223], [7.853, 4.41, 4.271], [0.644, 1.327, 6.03], [8.856, 6.894, 1.129], [1.944, 3.383, 1.325], [8.073, 0.579, 5.702], [1.691, 10.199, 8.681], [0.169, 0.74, 3.354], [5.058, 10.064, 7.652], [3.219, 6.02, 2.704], [10.109, 1.287, 0.839], [1.715, 6.717, 5.186], [10.452, 7.219, 9.248], [9.572, 4.07, 2.324], [10.274, 9.218, 0.569], [2.879, 9.667, 5.587], [9.922, 4.352, 10.033], [2.671, 8.11, 0.152], [2.278, 0.285, 1.007], [4.053, 8.79, 2.456], [6.561, 8.115, 0.943], [4.674, 2.876, 1.544], [4.413, 5.793, 0.148], [9.184, 1.238, 8.398], [10.258, 9.035, 5.436], [6.499, 2.455, 7.456], [5.003, 7.442, 5.933], [3.925, 2.191, 9.223], [8.363, 9.433, 2.543], [7.87, 9.729, 10.126], [9.524, 6.417, 6.811], [7.173, 4.849, 1.447], [4.321, 4.601, 4.821], [4.088, 5.148, 8.065]], "W": [[3.515, 6.415, 9.189], [8.343, 5.457, 2.945], [8.452, 8.662, 0.978]], "Zn": [[4.932, 1.358, 7.677], [6.561, 2.999, 1.92], [3.153, 9.662, 7.56], [3.164, 7.752, 5.89], [10.391, 3.678, 8.255], [7.913, 4.172, 10.191], [6.285, 6.306, 0.322], [6.037, 9.118, 6.223], [3.01, 1.897, 1.999], [5.722, 5.989, 4.827], [6.105, 6.685, 7.682], [0.33, 7.833, 4.13], [5.337, 1.87, 10.467], [2.726, 3.409, 8.051], [8.43, 4.977, 6.138], [4.059, 9.986, 4.036], [8.553, 1.012, 10.202], [8.894, 8.288, 6.358], [0.492, 2.809, 0.17], [9.813, 0.238, 5.043], [3.509, 2.785, 4.753], [3.61, 4.536, 1.355], [5.937, 8.258, 2.822], [2.498, 1.056, 9.768], [0.566, 3.255, 5.73], [8.681, 6.876, 8.577], [1.713, 0.386, 4.727], [9.439, 2.065, 2.528], [7.125, 0.459, 4.002], [0.378, 0.841, 7.889], [6.025, 9.364, 9.346], [5.332, 3.881, 6.739], [0.843, 4.491, 2.522], [0.864, 6.358, 7.102], [0.988, 8.71, 9.694]]}}, "structure_relaxed_by_dft": {"cubic_cell_side_angstrom": 10.556, "positions_angstrom": {"Ga": [[3.735, 9.516, 0.724], [0.607, 10.318, 1.779], [0.069, 6.023, 0.01], [2.717, 5.352, 4.409], [2.354, 7.429, 1.952], [8.06, 1.816, 6.975]], "O": [[9.581, 6.455, 3.672], [7.631, 1.824, 2.915], [5.045, 10.427, 10.468], [3.721, 2.541, 6.581], [4.901, 7.626, 9.009], [9.246, 3.294, 6.653], [6.54, 5.266, 6.456], [0.94, 6.202, 1.604], [6.847, 6.576, 3.406], [2.452, 7.521, 7.849], [1.346, 8.802, 2.789], [1.873, 5.631, 9.705], [7.31, 8.292, 7.511], [1.227, 4.488, 7.104], [7.197, 2.372, 10.526], [1.108, 2.41, 8.919], [5.921, 9.542, 4.224], [7.193, 5.767, 9.242], [3.278, 1.132, 3.723], [1.649, 3.818, 4.201], [7.895, 4.338, 4.277], [0.621, 1.332, 5.982], [8.925, 6.808, 1.04], [1.963, 3.357, 1.305], [7.96, 0.51, 5.649], [1.675, 10.185, 8.635], [0.189, 0.741, 3.338], [5.022, 10.027, 7.57], [3.288, 5.991, 2.757], [10.117, 1.27, 0.807], [1.684, 6.68, 5.166], [10.36, 7.216, 9.159], [9.572, 4.051, 2.283], [10.266, 9.136, 0.593], [2.874, 9.605, 5.551], [9.829, 4.384, 10.007], [2.671, 8.06, 0.104], [2.323, 0.263, 0.973], [4.024, 8.69, 2.368], [6.61, 8.007, 0.998], [4.684, 2.852, 1.552], [4.356, 5.772, 0.169], [9.069, 1.031, 8.307], [10.23, 9.028, 5.464], [6.432, 2.448, 7.451], [4.987, 7.414, 5.882], [3.876, 2.206, 9.205], [8.368, 9.414, 2.559], [7.876, 9.652, 10.11], [9.421, 6.434, 6.748], [7.15, 4.82, 1.454], [4.318, 4.536, 4.85], [3.996, 5.127, 8.043]], "W": [[3.429, 6.409, 9.185], [8.334, 5.401, 2.936], [8.445, 8.608, 0.991]], "Zn": [[4.848, 1.353, 7.647], [6.559, 2.963, 1.928], [3.125, 9.592, 7.533], [3.142, 7.693, 5.864], [10.332, 3.796, 8.224], [7.832, 4.137, 10.111], [6.225, 6.244, 0.325], [6.003, 9.116, 6.136], [3.02, 1.871, 1.981], [5.701, 5.928, 4.804], [6.009, 6.675, 7.635], [0.319, 7.828, 4.124], [5.326, 1.859, 10.396], [2.67, 3.429, 8.017], [8.378, 4.938, 6.132], [4.016, 9.884, 3.972], [8.552, 0.997, 10.151], [8.821, 8.341, 6.384], [0.465, 2.878, 0.172], [9.736, 0.272, 5.007], [3.51, 2.724, 4.717], [3.618, 4.508, 1.401], [5.872, 8.121, 2.82], [2.412, 1.113, 9.728], [0.548, 3.251, 5.707], [8.588, 6.831, 8.523], [1.703, 0.361, 4.714], [9.448, 2.059, 2.5], [7.15, 0.342, 3.851], [0.346, 0.845, 7.834], [6.082, 9.307, 9.169], [5.255, 3.874, 6.744], [0.892, 4.49, 2.516], [0.811, 6.407, 7.091], [0.978, 8.677, 9.607]]}}, "run_times": ["r²SCAN response to a field in our DFT code, 4 runs (97 to 100 atoms): 26 to 29 s each on one H100."]}